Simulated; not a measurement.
{"title": "On amorphous HfO₂ with 6.7 F per nm², one Hf atom takes 1 Me₂amd in exchange for the surface's halide", "sort": "ligand exchange", "process": "A model of a step in thermal atomic layer etching. Materials and reagents are varied systematically, so this pair needn't be a known or workable etch.", "surface": "amorphous HfO₂ with 6.7 F per nm². The reacting atom is one of the top Hf atoms, chosen for its bonds to F. As prepared it has 5 F and 1 O as neighbours, of which 1 F is terminal. But the starting surface here is a rebuilt form that a search found, 0.21 eV below the prepared one in r²SCAN+rVV10, in which the Hf atom has 5 F and 1 O as neighbours. An O and an F beside that atom have traded sites.", "notation": "Each energy is that of its equation's right side less the left, so it's negative where energy is released. What isn't in square brackets is a gas. Me₂amd is N,N'-dimethylacetamidinate.", "series": [{"series": "On fluorides and fluorinated surfaces, a metal atom takes 1 Me₂amd in exchange for the surface's halide", "what_changes": "the surface", "here": "amorphous HfO₂ with 6.7 F per nm²"}, {"series": "On surfaces of HfO₂ that end in a halide, a metal atom takes 1 Me₂amd in exchange for the surface's halide", "what_changes": "the face or the site", "here": "amorphous HfO₂ with 6.7 F per nm²"}, {"series": "On amorphous HfO₂ with 6.7 F per nm², one Hf atom takes 1 of an anionic ligand in exchange for the surface's halide", "what_changes": "the ligand", "here": "Me₂amd"}, {"series": "On amorphous HfO₂ with 6.7 F per nm², one Hf atom takes one Me₂amd after another", "what_changes": "their number", "here": 1}], "method": {"slab": "The slab was cut from a glass that the learned potential PET-MAD-S 1.6 quenched from the melt, and that r²SCAN+rVV10 relaxed to zero stress. Its lower part is held, and carries three split water molecules. That potential placed the water, and annealed the slab, and r²SCAN+rVV10 then chose among several forms. The top's F atoms took the places of the hydroxyls from four split water molecules. For this record DFT relaxed all but the 49 held atoms of the slab's 97 (Hf₂₈H₆O₅₅F₈), in a periodic cell of 11.05 by 10.82 Å at 92° (1.19 nm²) that is 32.5 Å high.", "dft": "Plane-wave PAW DFT in our DFT code, with a cutoff of 570 eV (around which the plane waves fade out), the Γ point alone, Gaussian smearing of 0.02 eV and a dipole correction. Each gas is one molecule in a box, at the same cutoff. Structures were converged on r²SCAN+rVV10's own forces, to 0.03 eV/Å unless a doubt says otherwise, by our optimiser, in which a learned potential only chooses the next point. Each energy is then a single point with a search for lower electronic states, magnetic ones included. The values in HSE06-D3(BJ), rev-vdW-DF2, RPBE and ωB97M-V are such single points on r²SCAN+rVV10's structures, and not those methods' own minima or saddles. RPBE has no dispersion term, so can put a state that dispersion binds, as it does a large adsorbed molecule, far too high.", "search": "Each changed surface was searched with the potential PET-MAD-S 1.6, learned from r²SCAN without spin, with D3(BJ) added, in 144 to 528 relaxations from random starts, short hot dynamics, ligands placed anew and hops of anions. Only forms in which every ligand is whole and bonded to the reacting atom, and no other metal atom has moved by over 1.6 Å, were counted. Those counts include a deeper search, from new starts and with more moves of anions, for the surface without its Hf atom and 4 F. The vacancy was also searched without the limit on moves, which gained 0.1 eV at most. More starts were then made from these states' forms and their relatives' (with other ligands, or more or fewer, on this slab or a like one), and most were first relaxed and ranked with a second learned potential. Such a start led DFT to the given form of [the starting surface] and [the surface with 1 Me₂amd on its Hf atom and 1 F fewer]. This record's counts and times leave out that ranking, and the starts that weren't kept. Molecules' shapes and spins were searched with the learned potential OrbMol-v2. DFT relaxed the lowest one or few of each, and its own lowest is given. A lower form may exist."}, "known_errors": ["This sort missed our check against the temperatures at which chlorosilanes and TiCl₄ begin to etch fluoride powders, which tests only an order. Over 17 cases, the energy of an atom's whole removal from one flat face in r²SCAN+rVV10 put 28 of 38 like pairs (74%) in the measured order, where the mark was 75% and chance gives 50%. Those cases rest on seven slabs, and no other ligand or sort of surface was tested.", "A search with twice the effort and another seed led DFT to a form of one of the changed surfaces over 0.1 eV lower in 11 of 46 repeated cases (by up to 1.33 eV). Those repeats were made without any deeper search. On halides, slabs with 1.5 to 2.1 times the atoms changed 12 cases' energies by 0.076 eV on average (2.1% of their mean size), and by at most 0.22. VASP, on the same structures and where it found the same total moments, changed 26 cases' energies by 0.035 eV on average (1.3% of their mean size), and by at most 0.18. A finer k-mesh changed 24 cases' energies by 0.007 eV on average (0.2% of their mean size), and by at most 0.08.", "With two or more ligands on the atom, one search alone can miss a far lower form. ", "Molecules and crystals passed our check of the changes between like cases, against measured or tabulated enthalpies, which include the vibrations that these energies lack. r²SCAN+rVV10's mean errors, with their shares of the enthalpies' mean size, were 0.17 eV (5%) for 19 sublimations of halides, 0.10 eV (9%) for 13 gaseous dimers and adducts, 0.31 eV (33%) for 9 gas reactions that each exchange two to four F for Cl (half of it from InF₃ alone) and 0.33 eV (35%) for 4 reactions that form gaseous acetylacetonates. In the first two groups its values mostly lie above the enthalpies. On r²SCAN+rVV10's structures the four shares were 4, 8, 50 and 52% in HSE06-D3(BJ); 11, 10, 39 and 46% in rev-vdW-DF2; 43, 42, 41 and 53% in RPBE; 4, 5, 35 and 24% in ωB97M-V.", "Energies are electronic ones, extrapolated to no smearing, with no zero-point, thermal or entropy terms and no spin–orbit coupling. They hold for this slab and coverage, and the slab's size wasn't varied for this case.", "These are differences between minima. No barrier was calculated, nor any decomposition of the ligands, and each gas is the one written molecule, though some would condense or form larger ones."], "doubts": ["This is one patch of 1.2 nm² of one glass, whose sites differ from each other and from other patches'."], "values": [{"quantity": "energy to take up the last ligand from its acid", "definition": "[the starting surface] + H(Me₂amd) → [the surface with 1 Me₂amd on its Hf atom and 1 F fewer] + HF", "eV": {"r²SCAN+rVV10": -0.09, "HSE06-D3(BJ)": -0.18, "rev-vdW-DF2": 0.01, "RPBE": 0.99, "ωB97M-V": -0.19}, "agreement": "The 4 methods with dispersion lie on both sides of zero, and span 0.20 eV. RPBE, without dispersion, has the opposite sign to r²SCAN+rVV10."}, {"quantity": "energy for the atom to leave with its ligands", "definition": "[the surface with 1 Me₂amd on its Hf atom and 1 F fewer] → [the surface without its Hf atom and 4 F] + HfF₃(Me₂amd)", "eV": {"r²SCAN+rVV10": 4.81, "HSE06-D3(BJ)": 4.58, "rev-vdW-DF2": 3.86, "RPBE": 1.43, "ωB97M-V": 5.0}, "agreement": "The 4 methods with dispersion agree on the sign, and span 1.14 eV, or 24% of r²SCAN+rVV10's value. RPBE, without dispersion, has the same sign as r²SCAN+rVV10."}, {"quantity": "energy for the atom to leave as its plain halide", "definition": "[the starting surface] → [the surface without its Hf atom and 4 F] + HfF₄", "eV": {"r²SCAN+rVV10": 4.53, "HSE06-D3(BJ)": 4.27, "rev-vdW-DF2": 3.63, "RPBE": 1.97, "ωB97M-V": 4.66}, "agreement": "The 4 methods with dispersion agree on the sign, and span 1.03 eV, or 23% of r²SCAN+rVV10's value. RPBE, without dispersion, has the same sign as r²SCAN+rVV10."}, {"quantity": "energy of the whole removal from this site", "definition": "[the starting surface] + H(Me₂amd) → [the surface without its Hf atom and 4 F] + HfF₃(Me₂amd) + HF", "eV": {"r²SCAN+rVV10": 4.72, "HSE06-D3(BJ)": 4.4, "rev-vdW-DF2": 3.87, "RPBE": 2.43, "ωB97M-V": 4.81}, "agreement": "The 4 methods with dispersion agree on the sign, and span 0.94 eV, or 20% of r²SCAN+rVV10's value. RPBE, without dispersion, has the same sign as r²SCAN+rVV10."}], "notes": ["Around the vacancy, 1 of the surface's own O has changed site. That state's energy includes this, on which the methods can differ much."], "states": {"about": "All of these are r²SCAN+rVV10's, unless a key names another method. An atom's number is its place in the cell, and a bonded neighbour is any atom within about 1.3 times the sum of the covalent radii. A slab's gap and edges are those of the whole thin slab at its k-points, surface states and underside included, so they aren't the material's own. Where a molecule has no bound empty level, its LUMO is a state of its box. The dipole is the whole cell's, and is positive where its positive end is on top. Numbers differ from state to state. Positions are those of the reacting atom, its ligands and their bonded neighbours, or of the atoms around a vacancy, with the vacuum along +z.", "each": [{"state": "the starting surface", "formula": "Hf₂₈H₆O₅₅F₈", "other_starts_relaxed_by_dft_lie_higher_by_eV": [0.21], "bonded_neighbours_Å": {"Hf55": "F97 1.88, F72 2.07, F94 2.12, F96 2.16, F95 2.20, O81 1.94"}, "bonds_that_tie_it_to_the_surface_Å": {"Hf55": [1.94, 2.07, 2.12, 2.16, 2.2]}, "bader_charges_e": {"Hf55": 2.83}, "gap_eV": {"r²SCAN+rVV10": 4.42, "HSE06-D3(BJ)": 5.53}, "band_edges_from_the_vacuum_eV": {"r²SCAN+rVV10": {"highest_filled": -7.47, "lowest_empty": -3.05}, "HSE06-D3(BJ)": {"highest_filled": -8.19, "lowest_empty": -2.66}}, "dipole_e_Å": -0.63, "positions_Å": "Hf55 4.42 5.08 17.03; F72 5.22 3.18 17.17; O81 6.02 6.02 16.47; F94 3.00 6.65 17.15; F95 2.74 3.65 16.98; F96 3.51 5.46 15.11; F97 4.49 5.29 18.90"}, {"state": "the surface with 1 Me₂amd on its Hf atom and 1 F fewer", "formula": "Hf₂₈C₄H₁₅N₂O₅₅F₇", "other_starts_relaxed_by_dft_lie_higher_by_eV": [0.37, 0.39, 0.45, 0.45], "bonded_neighbours_Å": {"Hf55": "F96 1.91, F94 2.14, F95 2.15, F93 2.15, O80 1.94, N97 2.25"}, "bonds_that_tie_it_to_the_surface_Å": {"Hf55": [1.94, 2.14, 2.15, 2.15]}, "ligands'_bonds_to_metal_atoms_Å": ["Me₂amd: N97–Hf55 2.25, N97–Hf73 2.48, N101–Hf73 2.24"], "rise_from_its_starting_place_Å": -0.02, "bader_charges_e": {"Hf55": 2.79, "N97": -1.32, "N101": -1.34, "sum over the ligands": -0.53}, "gap_eV": {"r²SCAN+rVV10": 4.33, "HSE06-D3(BJ)": 5.46}, "band_edges_from_the_vacuum_eV": {"r²SCAN+rVV10": {"highest_filled": -6.27, "lowest_empty": -1.93}, "HSE06-D3(BJ)": {"highest_filled": -6.98, "lowest_empty": -1.52}}, "dipole_e_Å": 0.17, "positions_Å": "Hf55 4.43 5.14 17.01; Hf73 4.79 1.46 16.00; O80 6.01 6.11 16.44; F93 2.96 6.71 17.15; F94 2.75 3.80 17.02; F95 3.52 5.51 15.10; F96 4.47 5.46 18.89; N97 5.58 3.27 17.50; C98 7.01 3.62 17.73; C99 5.03 2.52 18.52; C100 5.52 2.65 19.93; N101 4.12 1.70 18.12; C102 3.30 0.93 19.05; H103 7.45 3.87 16.77; H104 7.11 4.48 18.40; H105 7.55 2.77 18.12; H106 6.42 2.04 20.05; H107 4.77 2.29 20.63; H108 5.77 3.68 20.15; H109 3.89 0.16 19.55; H110 2.86 1.59 19.80; H111 2.50 0.45 18.49"}, {"state": "H(Me₂amd)", "formula": "C₄H₁₀N₂", "other_starts_relaxed_by_dft_lie_higher_by_eV": [0.05], "bonded_neighbours_Å": {"H1": "N2 1.00"}, "bader_charges_e": {"H1": 0.39, "N6": -1.24}}, {"state": "HF", "formula": "HF", "bonded_neighbours_Å": {"H1": "F2 0.92"}, "bader_charges_e": {"H1": 0.72, "F2": -0.72}}, {"state": "the surface without its Hf atom and 4 F", "formula": "Hf₂₇H₆O₅₅F₄", "other_starts_relaxed_by_dft_lie_higher_by_eV": [0.21, 0.35, 0.42], "bonded_neighbours_Å": {"F92": "Hf82 1.91", "Hf82": "F92 1.91, O81 1.96, O67 1.99, O76 2.11, O54 2.18", "Hf77": "O23 2.00, O51 2.01, O73 2.07, O76 2.15, O53 2.24, O64 2.26", "Hf72": "O23 1.98, O57 1.99, O51 2.07, O65 2.08, F80 2.23, F75 2.34", "Hf70": "F69 1.89, O55 2.01, O78 2.05, O60 2.07, O66 2.11", "Hf24": "O44 2.00, O64 2.01, O25 2.02, O51 2.08, O10 2.11, O79 2.23", "O79": "Hf48 1.99, Hf38 2.20, Hf24 2.23", "Hf38": "O34 1.99, O29 2.05, O10 2.09, O55 2.13, O79 2.20, O83 2.29, O44 2.34"}, "gap_eV": {"r²SCAN+rVV10": 4.35, "HSE06-D3(BJ)": 5.45}, "dipole_e_Å": -0.44, "positions_Å": "Hf24 4.00 3.95 12.77; Hf38 6.21 5.76 11.69; Hf70 7.59 6.55 15.21; Hf72 4.60 1.57 15.97; Hf77 2.01 3.12 15.26; O79 4.14 6.14 12.36; Hf82 1.89 7.03 15.51; F92 3.17 6.84 16.91"}, {"state": "HfF₃(Me₂amd)", "formula": "HfC₄H₉N₂F₃", "bonded_neighbours_Å": {"Hf1": "F3 1.90, F2 1.90, F4 1.92, N5 2.16, N9 2.23, C7 2.65"}, "bader_charges_e": {"Hf1": 2.73, "F2": -0.71, "F3": -0.71, "F4": -0.72, "N5": -1.36, "N9": -1.36}, "homo_lumo_gap_eV": {"r²SCAN+rVV10": 4.19, "HSE06-D3(BJ)": 5.16}, "positions_Å": "Hf1 10.73 8.81 8.84; F2 11.01 8.86 10.72; F3 11.46 7.26 8.01; F4 11.91 10.19 8.23; N5 9.14 9.92 7.88; C6 8.92 11.10 7.09; C7 8.17 9.07 8.23; C8 6.75 9.27 7.82; N9 8.63 8.06 8.95; C10 7.80 7.00 9.46; H11 8.49 10.87 6.11; H12 8.24 11.81 7.59; H13 9.87 11.60 6.94; H14 6.10 8.49 8.20; H15 6.39 10.24 8.18; H16 6.67 9.30 6.73; H17 7.37 6.39 8.65; H18 6.98 7.37 10.08; H19 8.40 6.34 10.07"}, {"state": "HfF₄", "formula": "HfF₄", "bonded_neighbours_Å": {"Hf1": "F5 1.89, F2 1.89, F4 1.89, F3 1.89"}, "bader_charges_e": {"Hf1": 2.78, "F5": -0.69}}]}, "run_times": ["r²SCAN+rVV10 relaxation in our DFT code, with the learned potential PET-MAD choosing the steps, 17 runs (92 to 111 atoms): 44 to 158 s each on 16 vCPUs (AMD EPYC, AMD EPYC 9755, Intel Xeon).", "r²SCAN+rVV10 single point in our DFT code, with a search for lower electronic states, 17 runs (92 to 111 atoms): 86 to 326 s each on 16 vCPUs (AMD EPYC, AMD EPYC 9755, Intel Xeon).", "search for low forms with the learned potential PET-MAD and D3(BJ), 4 runs (92 to 111 atoms): 970 to 3,118 s each on 16 vCPUs (AMD EPYC, Intel Xeon).", "search for low forms with the learned potential PET-MAD and D3(BJ), 2 runs (92 to 97 atoms): 1,340 to 1,864 s each on 32 vCPUs (AMD EPYC, Intel Xeon).", "rev-vdW-DF2 single point in our DFT code, with a search for lower electronic states, 4 runs (92 to 111 atoms): 72 to 161 s each on 16 vCPUs (AMD EPYC, AMD EPYC 9755, Intel Xeon 6975P-C).", "RPBE single point in our DFT code, with a search for lower electronic states, 4 runs (92 to 111 atoms): 41 to 106 s each on 16 vCPUs (AMD EPYC, AMD EPYC 9755, Intel Xeon 6975P-C).", "HSE06-D3(BJ) single point in our DFT code, with a search for lower electronic states, 2 runs (97 to 111 atoms): 20 to 22 s each on one H100.", "ωB97M-V single point in our DFT code, with a search for lower electronic states, 2 runs (97 to 111 atoms): 52 to 58 s each on one H100.", "search for a molecule's low forms with the learned potential OrbMol-v2, 4 runs (2 to 19 atoms): 16 to 80 s each on 8 vCPUs (AMD EPYC, Intel Xeon).", "r²SCAN+rVV10 relaxation of a molecule in our DFT code, with the learned potential OrbMol-v2 choosing the steps, 5 runs (2 to 19 atoms): 12 to 78 s each on 16 vCPUs (AMD EPYC).", "r²SCAN+rVV10 single point of a molecule in our DFT code, with a search for lower electronic states, 4 runs (2 to 16 atoms): 32 to 57 s each on 8 vCPUs (AMD EPYC).", "rev-vdW-DF2 single point of a molecule in our DFT code, with a search for lower electronic states, 3 runs (2 to 16 atoms): 18 to 47 s each on 8 vCPUs (AMD EPYC).", "RPBE single point of a molecule in our DFT code, with a search for lower electronic states, 3 runs (2 to 16 atoms): 9 to 29 s each on 8 vCPUs (AMD EPYC).", "HSE06-D3(BJ) single point of a molecule in our DFT code, with a search for lower electronic states (16 atoms): 27 s on 16 vCPUs (AMD EPYC).", "ωB97M-V single point of a molecule in our DFT code, with a search for lower electronic states (16 atoms): 129 s on 16 vCPUs (AMD EPYC).", "HSE06-D3(BJ) single point of a molecule in our DFT code, with a search for lower electronic states (2 atoms): 19 s on 8 vCPUs (AMD EPYC).", "ωB97M-V single point of a molecule in our DFT code, with a search for lower electronic states (2 atoms): 66 s on 8 vCPUs (AMD EPYC).", "HSE06-D3(BJ) single point in our DFT code, with a search for lower electronic states (92 atoms): 20 s on one H200.", "ωB97M-V single point in our DFT code, with a search for lower electronic states (92 atoms): 46 s on one H200.", "r²SCAN+rVV10 single point of a molecule in our DFT code, with a search for lower electronic states (19 atoms): 91 s on 16 vCPUs (AMD EPYC).", "rev-vdW-DF2 single point of a molecule in our DFT code, with a search for lower electronic states (19 atoms): 46 s on 16 vCPUs (AMD EPYC).", "RPBE single point of a molecule in our DFT code, with a search for lower electronic states (19 atoms): 51 s on 16 vCPUs (AMD EPYC).", "HSE06-D3(BJ) single point of a molecule in our DFT code, with a search for lower electronic states, 2 runs (5 to 19 atoms): 11 to 15 s each on one H200.", "ωB97M-V single point of a molecule in our DFT code, with a search for lower electronic states (19 atoms): 29 s on one H200.", "ωB97M-V single point of a molecule in our DFT code, with a search for lower electronic states (5 atoms): 17 s on one H100.", "HSE06-D3(BJ) single point in our DFT code, with a search for lower electronic states (92 atoms): 822 s on 16 vCPUs (AMD EPYC 9755).", "ωB97M-V single point in our DFT code, with a search for lower electronic states (92 atoms): 2,588 s on 16 vCPUs (AMD EPYC)."]}